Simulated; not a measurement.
{"formula": "Cs2AsH", "space_group": "Cmcm", "property": "refractive index and optical absorption", "method": {"name": "r²SCAN+rVV10 by independent particles, moved to HSE06's gap, without excitons, local fields, phonons or spin–orbit coupling", "program": "dft", "known_error": "In our tests on 54 crystals with direct gaps over 1.2 eV, it missed the refractive index measured below the gap by 3% on average, while Abbe numbers were about a quarter too high, and absorption near the edge was often only half the measured."}, "notes": ["The onsets share the error of HSE06's gap. In our tests on 150 semiconductors to which it gave 1 to 4 eV, HSE06 missed the measured gap by 0.3 eV on average, and was up to about 1 eV too narrow in ionic ones."], "caution": "Some of these results are doubtful; see the notes after them.", "values": {"refractive_index_at_long_wavelengths": 2.02, "electronic_permittivity": 4.08, "refractive_index_at_589_nm": 2.37, "refractive_index_at_589_nm_by_polarisation": {"along a": 2.49, "along b": 2.11, "along c": 2.5}, "birefringence_at_long_wavelengths": 0.134, "birefringence_at_589_nm": 0.388, "abbe_number": null, "onset_of_direct_absorption_at_1_per_μm_eV": 2.2, "onset_above_band_gap_eV": 0.58, "onset_of_direct_absorption_at_10_per_μm_eV": 2.52, "direct_absorption_at_589_nm_per_μm": 0.23, "efficiency_of_an_ideal_solar_cell_0.5_μm_thick_by_direct_absorption_percent": 13.5}, "structure": {"cell": {"a": 8.806, "b": 8.258, "c": 8.81}, "sites": [["Cs", "8e", 0.2476, 0, 0], ["As", "4c", 0, 0.2525, 0.25], ["H", "4c", 0, 0.4393, 0.25]], "relaxed_in": "r²SCAN+rVV10", "starting_structure": "a guess, made by putting other elements into another crystal's structure, and relaxing or resizing it with learned potentials"}, "ground_state": {"method": "r²SCAN+rVV10", "program": "dft", "energy_above_hull_meV_per_atom": 0, "magnetic_order": "none"}, "notes_on_the_results": {"notes": ["Every transition is moved up by 0.53 eV, which makes the least direct gap 1.65 eV, as in HSE06. The band gap in HSE06 is 1.62 eV, and without phonons nothing is absorbed between the two.", "The transition across r²SCAN+rVV10's least direct gap, at Γ, is forbidden or nearly so: its Kane energy 2|p|²/m is under 0.01 eV. The first transition at that point whose mean Kane energy is 1 eV or more lies 0.56 eV higher.", "Direct absorption that is under 1 per μm, but can still matter in a thick piece, begins at the least direct gap of 1.65 eV.", "The polarisations' onsets lie close together: their spread, from where one reaches 1 per μm to where all do, is 0.06 eV.", "Up to 9 eV, the mean ε₂, smoothed by 0.1 eV, has peaks of 4.7 at 3.0 eV, 4.6 at 4.4 eV and 4.4 at 6.3 eV.", "Light of 589 nm lies above the direct gap, so the index there is the real part of a complex one, which we haven't tested and which can change fast with the wavelength. The mean index rises by 0.2397 from 656 to 486 nm, for an Abbe number of 5.7, which doesn't count, since the crystal absorbs at or near those wavelengths.", "Sunlight (AM1.5G) offers 24.8 mA/cm² above the band gap of 1.62 eV, of which a film 500 nm thick on a mirror, with no reflection at its front, absorbs 11.3. With only the radiative loss of a perfect absorber with that gap, a film's efficiency would be 13.5%.", "The remaining notes are on the crystal's structure and ground state.", "At its size, the gap in r²SCAN+rVV10 is typically 20 to 40% too narrow, by our tests, and can be under half the real one."]}, "run_times": {"this_property": ["HSE06 single point with band energies (8 atoms, 63 k-points, bands at 7 k-points): 19 s on 16 vCPUs (Intel Xeon).", "r²SCAN+rVV10 single point with independent-particle optics (8 atoms, 72 k-points, 36-point k-mesh for the optics, 88 bands, k·p interpolation between the k-points): 54 s on 4 vCPUs (Intel Xeon).", "r²SCAN+rVV10 single point with independent-particle optics (8 atoms, 72 k-points, 1 k-point for the optics, 15 empty bands): 15 s on 4 vCPUs (AMD EPYC).", "Together these used 9.7 vCPU-minutes."]}}